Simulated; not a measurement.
{"formula": "Ca3UO6", "space_group": "R-3", "property": "electric field gradients and quadrupole couplings", "method": {"name": "r²SCAN", "program": "dft", "known_error": "In our tests on 74 crystals, 83 quadrupole couplings of various elements lay typically 10% from the measured ones, and within 25% four times in five, though small ones can be far off."}, "notes": ["The gradients are for atoms at rest. Vzz is the tensor's principal value of largest size. A coupling is the size of eQVzz/h, for the isotope's tabulated quadrupole moment Q (Stone, IAEA, INDC(NDS)-0833, 2021). A site's number counts its element's sites in the structure's order. The gradients are calculated with harder PAW data than usual, which can change the gradients at elements other than U by about a tenth.", "Spin–orbit coupling is left out, which can move the gradients at and beside U. In our tests it moved some heavy elements' by next to nothing, and Bi's in Bi₂Se₃ by over half.", "The remaining notes are on the crystal's structure and ground state.", "Where empty 5f levels set the gap, that in r²SCAN can be far narrower than a hybrid functional's, and we haven't tested it against measurement.", "With spin–orbit coupling a gap in r²SCAN is usually too narrow, so it needn't be nearer the real one than the gap without."], "caution": "Some of these results are doubtful; see the notes after them.", "values": {"sites": {"Ca": {"Vzz_1e21_V_per_m2": -2.39, "asymmetry": 0.31, "isotope": "43Ca", "quadrupole_coupling_size_MHz": 2.36, "highest_NQR_line_MHz": 0.501}, "U1": {"Vzz_1e21_V_per_m2": -45.8, "asymmetry": 0.0, "Vzz_axis": "along c"}, "U2": {"Vzz_1e21_V_per_m2": 50.9, "asymmetry": 0.0, "Vzz_axis": "along c"}, "O1": {"Vzz_1e21_V_per_m2": -0.9, "asymmetry": 0.65, "isotope": "17O", "quadrupole_coupling_size_MHz": 0.557, "highest_NQR_line_MHz": 0.156}, "O2": {"Vzz_1e21_V_per_m2": 1.09, "asymmetry": 0.85, "isotope": "17O", "quadrupole_coupling_size_MHz": 0.676, "highest_NQR_line_MHz": 0.183}}}, "structure": {"cell": {"a": 9.623, "c": 11.394}, "sites": [["Ca", "18f", 0.0385, 0.2673, 0.2109], ["U", "3a", 0, 0, 0], ["U", "3b", 0, 0, 0.5], ["O", "18f", 0.0261, 0.181, 0.8862], ["O", "18f", 0.0296, 0.1994, 0.4057]], "relaxed_in": "r²SCAN", "starting_structure": "a calculated one from the Materials Project"}, "ground_state": {"method": "r²SCAN", "program": "dft", "energy_above_hull_meV_per_atom": 0, "magnetic_order": "none"}, "notes_on_the_results": {"notes": ["Where the asymmetry is near 1, Vzz's sign and axis say little."]}, "run_times": {"this_property": ["r²SCAN single point with electric field gradients (20 atoms, 128 k-points, 800 eV cutoff): 34 s on 4 vCPUs (AMD EPYC)."]}}